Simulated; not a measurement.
{"formula": "MgCdSeS", "space_group": "P3m1", "property": "spontaneous polarisation and its reversal", "method": {"name": "r²SCAN+rVV10, by the Berry phase along a path from a relaxed non-polar structure, at 0 K", "program": "The DFT code, with our own scripts for that structure, the path, the branch and the barrier", "known_error": "In our tests on 22 ferroelectric phases, the polarisation at 0 K was typically 28% from the one measured at finite temperature and usually too high, by half or more in all five with barriers under 5 meV per atom. At worst it was 6.6 times the measured one in SrBi₂Ta₂O₉ and 3.5 times in Sn₂P₂S₆, or 1.9 and 2.3 times other published values, which we took up only after seeing those misses. No measurement tests the barrier or the field."}, "notes": ["The polarisation is the change from the reference, a non-polar structure halfway to the reversed crystal, on the one branch that the Berry phase follows over 6 points of a path from there to the crystal, which are interpolated and not relaxed. It is the charge that this route carries, and one that moves other atoms, or turns whole molecules, can give another size or the opposite sign.", "The reference was relaxed with its symmetry held, and is given with its own axes, origin and order of sites.", "The shifts of the crystal's sites run from the reference to the crystal, and are measured from the mean of the S atoms.", "The reference is the top of the path. Another route could be easier.", "The ideal field comes from the path's steepest slope of the energy against the polarisation, with the whole crystal turning over at once. Real crystals switch at far lower fields, by moving the walls between domains, if they don't break down first.", "References were sought only in the crystal's primitive cell. An antipolar order that needs a larger cell wasn't tried, and could lie far lower, even below the crystal.", "Beside a near reference, a far one is taken for the top of the polar well only where a firm path with a low barrier leads to it.", "The remaining notes are on the crystal's structure and ground state.", "The gap in r²SCAN+rVV10 is typically 20 to 30% too narrow, by our tests."], "caution": "Some of these results are doubtful; see the notes after them.", "values": {"spontaneous_polarisation_μC_per_cm2": 52.5, "switching_barrier_upper_bound_meV_per_atom": 75.2, "polar_well_depth_upper_bound_meV_per_atom": 75.2, "ideal_switching_field_upper_bound_MV_per_cm": 23.9, "its_components_along_the_axes_μC_per_cm2": {"c": 52.5}, "quanta_between_branches_μC_per_cm2": {"c": 106}, "shifts_along_the_polarisation_Å": {"Mg": 0.93, "Cd": 0.83, "Se": 0.1, "S": 0.0}, "reference_band_gap_eV": 1.04, "reference_energy_above_the_crystal_meV_per_atom": 75.2, "reference_structure": {"space_group": "P-6m2", "cell": {"a": 4.45, "c": 5.644}, "sites": [["Mg", "1a", 0, 0, 0], ["Cd", "1d", "1/3", "2/3", 0.5], ["Se", "1c", "1/3", "2/3", 0], ["S", "1b", 0, 0, 0.5]]}}, "structure": {"cell": {"a": 4.176, "c": 6.747}, "sites": [["Mg", "1a", 0, 0, 0], ["Cd", "1b", "1/3", "2/3", 0.4843], ["Se", "1b", "1/3", "2/3", 0.876], ["S", "1a", 0, 0, 0.3619]], "relaxed_in": "r²SCAN+rVV10", "starting_structure": "a calculated one from the Open Quantum Materials Database"}, "ground_state": {"method": "r²SCAN+rVV10", "program": "dft", "energy_above_hull_meV_per_atom": 79, "magnetic_order": "none"}, "notes_on_the_results": {"notes": ["The path has a gap at every point that was calculated.", "The search went on to far references, which take a large shear, or a shift of over 1.2 Å for some atom or 0.56 Å as a root mean square. Their paths' values are printed only for comparison, since a real crystal may well not switch by so long a route.", "A far one, in space group P4/mmm, lies 28.6 meV per atom above the crystal. Its unrelaxed path's barrier is 131 meV per atom, and it carries 52.5 μC/cm²."]}, "run_times": {"this_property": ["r²SCAN+rVV10 relaxation, 4 runs (4 atoms): from 9 s (100 k-points, 4 steps) to 17 s (96 k-points, 11 steps) on 4 vCPUs (AMD EPYC), summing to 53 s.", "r²SCAN+rVV10 single point, 2 runs (4 atoms): 9 s (490 k-points) and 11 s (567 k-points) on 4 vCPUs (AMD EPYC).", "r²SCAN+rVV10 single point with band energies, 4 runs (4 atoms): from 6 s (100 k-points, bands at 6 k-points) to 10 s (256 k-points, bands at 159 k-points) on 4 vCPUs (AMD EPYC), summing to 32 s.", "r²SCAN+rVV10 single point with Berry-phase polarisation, 14 runs (4 atoms): from 11 s (968 k-points) to 34 s (1,152 k-points) on 4 vCPUs (AMD EPYC), summing to 5.0 min.", "r²SCAN+rVV10 single point with Berry-phase polarisation, 2 runs (4 atoms, 1,152 k-points): 10 to 11 s each on 16 vCPUs (AMD EPYC).", "Together these used 33 vCPU-minutes."]}}